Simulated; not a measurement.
{"formula": "NaZnFe2(PO4)3", "space_group": "P2_12_12_1", "property": "band gap", "method": {"name": "HSE06, without phonons or spin–orbit coupling", "program": "dft", "known_error": "In our tests on 44 magnetic insulators of 3d metals, HSE06 missed the measured gap, mostly an edge of absorption, by 0.7 eV on average, and was usually too wide."}, "notes": ["The least direct gap is taken within one spin.", "HSE06's band edges were sought on its k-mesh, at points where the ground state's bands lie at or near their edges, and where its own levels pointed to a narrower gap. So a place that symmetry doesn't fix is usually taken from those bands, and is only rough.", "Excitations within a partly filled d shell can absorb light far below this gap.", "Coordinates of k are in the reciprocal axes of the conventional cell.", "The remaining notes are on the crystal's structure and ground state.", "r²SCAN+U can choose the wrong magnetic order, or give one to a crystal that really has none."], "values": {"band_gap_eV": 3.96, "gap_type": "between opposite spins", "valence_top_at": "near k = (0.25, 0.44, 0)", "conduction_bottom_at": "Γ", "least_direct_gap_eV": 3.98, "least_direct_gap_at": "near k = (0, 0.21, 0)", "sizes_of_the_largest_moments_within_atomic_spheres_μB": {"Fe": 4.01, "O": 0.12}}, "structure": {"cell": {"a": 5.113, "b": 12.178, "c": 15.008}, "sites": [["Na", "4a", 0.0451, 0.0221, 0.2107], ["Zn", "4a", 0.0722, 0.2923, 0.7422], ["Fe", "4a", 0.0079, 0.2872, 0.1385], ["Fe", "4a", 0.2414, 0.919, 0.008], ["P", "4a", 0.0134, 0.5429, 0.6594], ["P", "4a", 0.021, 0.364, 0.9231], ["P", "4a", 0.0971, 0.2614, 0.3661], ["O", "4a", 0.0106, 0.3107, 0.014], ["O", "4a", 0.0228, 0.0084, 0.939], ["O", "4a", 0.0365, 0.8693, 0.1045], ["O", "4a", 0.0372, 0.7208, 0.2209], ["O", "4a", 0.0442, 0.9471, 0.7789], ["O", "4a", 0.0415, 0.9867, 0.5718], ["O", "4a", 0.0508, 0.175, 0.4398], ["O", "4a", 0.1143, 0.7181, 0.8508], ["O", "4a", 0.1772, 0.1385, 0.8194], ["O", "4a", 0.1773, 0.8087, 0.6418], ["O", "4a", 0.203, 0.4182, 0.1748], ["O", "4a", 0.2124, 0.6484, 0.3765]], "relaxed_in": "r²SCAN+U (U = 2.5 eV on Fe)", "starting_structure": "a measured one from the Crystallography Open Database"}, "ground_state": {"method": "r²SCAN+U", "program": "dft", "energy_above_hull_meV_per_atom": 6, "band_gap_eV": 2.78, "magnetic_order": "ferrimagnetic"}, "notes_on_the_results": {"notes": ["The valence top is in the spin of the positive moments, and the conduction bottom in the other."]}, "run_times": {"this_property": ["HSE06 single point with band energies (76 atoms, 6 k-points, bands at 2 k-points, spin-polarised): 4.0 min on 32 vCPUs (Intel Xeon)."]}}